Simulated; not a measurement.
{"formula": "Sr2Pd3CuSn4", "space_group": "P-4m2", "property": "surface energy and work function", "of": {"face": "(1 0 0)", "terminations": ["SrPd2Sn2, with SrPdCuSn2 at 2.30 Å beneath it as cut", "SrPdCuSn2, with SrPd2Sn2 at 2.30 Å beneath it as cut"]}, "method": {"name": "r²SCAN on a slab", "program": "dft", "known_error": "In our r²SCAN tests, work functions were 0.2 eV too low on average and up to 0.7 (37 faces of 16 crystals), and five elements' mean surface energies within 21% of measurement; compounds' are untested."}, "notes": ["The surface stress is rough: in our test on one face of a metal, it went from 0.8 to 1.9 N/m with the mesh and the thickness.", "The cut breaks 12.0 Sr–Sn (3.52 to 3.61 Å), 10.0 Sr–Pd (3.50 to 3.53 Å), 6.0 Pd–Sn (2.65 to 2.71 Å), 4.0 Pd–Cu (3.26 Å), 4.0 Sn–Sn (3.26 Å), 2.0 Cu–Sn (2.65 Å) and 2.0 Sr–Cu (3.50 Å) bonds per nm², for the two new faces together.", "The slab's two sides differ, so its energy and stress are their means, and any pair of numbers is in the order of the terminations.", "The slab is bare and stoichiometric. A learned potential (PET-OMat) chose its cut and starting positions, from which r²SCAN relaxed it, with its middle held. A reconstruction may have been missed, and no other thickness was tried.", "The values leave out spin–orbit coupling."], "structure": {"cell": {"a": 4.607, "c": 10.844}, "sites": [["Sr", "2g", 0, 0.5, 0.2432], ["Pd", "1a", 0, 0, 0], ["Pd", "2g", 0, 0.5, 0.6323], ["Cu", "1b", 0.5, 0.5, 0], ["Sn", "1c", 0.5, 0.5, 0.5], ["Sn", "1d", 0, 0, 0.5], ["Sn", "2g", 0, 0.5, 0.8796]], "relaxed_in": "r²SCAN", "starting_structure": "a calculated one from the Alexandria database", "slab": {"atoms": 30, "thickness_A": 13.8, "surface_cell": {"a": 4.61, "b": 10.84, "gamma": 90.0}}}, "values": {"mean_surface_energy_J_per_m2": 0.87, "work_function_eV": [3.9, 3.91], "mean_tensile_surface_stress_averaged_over_directions_N_per_m": 1.2, "outer_atoms_move_out_from_slab_middle_A": [{"Sr": -0.09, "Pd": {"least": -0.3, "greatest": -0.11}, "Sn": 0.16}, {"Sr": -0.14, "Pd": -0.14, "Cu": -0.34, "Sn": 0.15}]}, "ground_state": {"method": "r²SCAN", "program": "dft", "energy_above_hull_meV_per_atom": 16, "magnetic_order": "none"}, "run_times": {"this_property": ["The learned potential PET-OMat, first guess at the structure, which DFT may not use (10 atoms): 11 s on 4 vCPUs (AMD EPYC).", "The learned potential PET-OMat, screening and relaxations of candidate slabs, 3 runs (at most 112 atoms): from 35 s (1 face) to 4.3 min (13 faces) on 16 vCPUs (AMD EPYC), summing to 5.5 min.", "r²SCAN relaxation in a fixed cell, 4 runs (cell with vacuum): from 99 s (10 atoms, 64 k-points, 4 steps) to 15 min (40 atoms, 18 k-points, 13 steps) on 16 vCPUs (AMD EPYC), summing to 26 min.", "r²SCAN single point, 7 runs: from 14 s (10 atoms, 864 k-points) to 3.4 min (40 atoms, 45 k-points, cell with vacuum) on 16 vCPUs (AMD EPYC), summing to 12 min.", "r²SCAN single point (10 atoms, 144 k-points, cell with vacuum): 98 s on 4 vCPUs (AMD EPYC).", "Together these used 12 vCPU-hours.", "These runs were for 4 cuts of its faces together."]}}